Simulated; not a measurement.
{"formula": "La4Ir2Ag5", "space_group": "P2/m", "property": "electric field gradients and quadrupole couplings", "method": {"name": "r²SCAN", "program": "dft", "known_error": "These runs use's own PAW data, which differ from the ground state's."}, "notes": ["The gradients are for atoms at rest. Vzz is the tensor's principal value of largest size. A coupling is the size of eQVzz/h, for the isotope's tabulated quadrupole moment Q (Stone, IAEA, INDC(NDS)-0833, 2021). A site's number counts its element's sites in the structure's order.", "Spin–orbit coupling is left out, which can move the gradients at and beside Ir. In our tests it moved some heavy elements' by next to nothing, and Bi's in Bi₂Se₃ by over half."], "caution": "Some of these results are doubtful; see the notes after them.", "structure": {"cell": {"a": 7.531, "b": 3.938, "c": 9.213, "beta": 94.34}, "sites": [["La", "2m", 0.2744, 0, 0.5659], ["La", "2m", 0.3092, 0, 0.1453], ["Ir", "2n", 0.4305, 0.5, 0.3484], ["Ag", "1b", 0, 0.5, 0], ["Ag", "2n", 0.0428, 0.5, 0.322], ["Ag", "2n", 0.3083, 0.5, 0.854]], "relaxed_in": "r²SCAN", "starting_structure": "a calculated one from the Alexandria database"}, "values": {"sites": {"La1": {"Vzz_1e21_V_per_m2": -6.06, "asymmetry": 0.51, "isotope": "139La", "quadrupole_coupling_size_MHz": 30.2, "highest_NQR_line_MHz": 6.29}, "La2": {"Vzz_1e21_V_per_m2": -5.1, "asymmetry": 0.81, "isotope": "139La", "quadrupole_coupling_size_MHz": 25.4, "highest_NQR_line_MHz": 5.06}, "Ir": {"Vzz_1e21_V_per_m2": 30.4, "asymmetry": 0.5, "Vzz_axis": "along b", "isotope": "191Ir", "quadrupole_coupling_size_MHz": 600, "highest_NQR_line_MHz": 312}, "Ag1": {"Vzz_1e21_V_per_m2": -13.5, "asymmetry": 0.34}, "Ag2": {"Vzz_1e21_V_per_m2": 8.64, "asymmetry": 0.79}, "Ag3": {"Vzz_1e21_V_per_m2": -13.3, "asymmetry": 0.54}}}, "ground_state": {"method": "r²SCAN", "program": "dft", "energy_above_hull_meV_per_atom": 55, "magnetic_order": "none"}, "notes_on_the_results": {"notes": ["By Löwdin's projections in the DFT code, Ir's d orbitals hold 8.14 electrons, and dxy + dx²−y² − (dxz + dyz)/2 − dz² is +0.01, with z along the axis of Vzz. These counts move charge from anions to cations, so they compare only between sites with like neighbours, and to about 0.03 electron. A positive imbalance makes Vzz more positive, but uneven p orbitals, which aren't counted, often outweigh it.", "The gradient at Ir is less sure than the known error says.", "At La1, La2, Ag1, Ag2 and Ag3, a coarser mesh of k-points may change the gradient by up to a quarter, or by 0.04 × 10²¹ V/m² where it is small.", "Where the asymmetry is near 1, Vzz's sign and axis say little."]}, "run_times": {"this_property": ["r²SCAN single point with electric field gradients (11 atoms, 660 k-points): 2.2 min on 4 vCPUs (Intel Xeon).", "r²SCAN single point with electric field gradients on a coarser k-mesh as a check (11 atoms, 320 k-points): 89 s on 4 vCPUs (Intel Xeon).", "r²SCAN single point (11 atoms, 320 k-points): 24 s on 16 vCPUs (AMD EPYC).", "Together these used 21 vCPU-minutes."]}}